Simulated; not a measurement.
{"formula": "Sb2TeS2", "space_group": "R3m", "property": "large polarons", "method": {"name": "r²SCAN+rVV10, by Fröhlich's model and Feynman's solution of it, from the band masses, the Born charges and the vibrations at Γ, with the response to a field in r²SCAN", "program": "dft", "known_error": "In our tests on six simple semiconductors and halides, the electrons' coupling lay within 20% of the value that follows from measurements in five (listed by Devreese, arXiv:cond-mat/0004497) and was half of it in CuCl (whose measured phonon we took from memory), and holes, edges of d or f bands and compounds of Pb, Bi or Po weren't tested."}, "notes": ["Spin–orbit coupling is left out. Where an edge is made of the levels of Sb or Te, other than s levels, it can change that carrier's mass severalfold, and the other values change with the mass.", "Masses are in electron masses, at the polar phonons' energy from each band edge, and α is the Fröhlich coupling. The model leaves out short-range forces, which can trap a carrier whatever its α.", "Here k is in the reciprocal vectors of the cell that is given.", "The remaining notes are on the crystal's structure and ground state.", "Without spin–orbit coupling, a narrow gap in r²SCAN+rVV10 of a compound of Sb, Te, Hg or Tl can be too wide as well as too narrow.", "With spin–orbit coupling a gap in r²SCAN+rVV10 is usually too narrow, so it needn't be nearer the real one than the gap without."], "caution": "Some of these results are doubtful; see the notes after them.", "values": {"electron_frohlich_coupling": 0.885, "electron_polaron_binding_meV": 19, "electron_polaron_mass_m_e": 0.59, "hole_frohlich_coupling": 0.623, "hole_polaron_binding_meV": 14, "hole_polaron_mass_m_e": 0.35, "mean_longitudinal_polar_phonon_meV": 22}, "structure": {"cell": {"a": 4.026, "c": 28.719}, "sites": [["Sb", "3a", 0, 0, 0], ["Sb", "3a", 0, 0, 0.2121], ["Te", "3a", 0, 0, 0.3958], ["S", "3a", 0, 0, 0.6048], ["S", "3a", 0, 0, 0.8312]], "relaxed_in": "r²SCAN+rVV10", "starting_structure": "a calculated one from the Alexandria database"}, "ground_state": {"method": "r²SCAN+rVV10", "program": "dft", "energy_above_hull_meV_per_atom": 44, "magnetic_order": "none"}, "notes_on_the_results": {"notes": ["ε∞ is 20.58 and ε₀ is 217, and 1/ε∞ − 1/ε₀, as a mean over directions, is 0.0433. The longitudinal polar modes that screen most lie between 15 and 30 meV.", "Electrons, at a point near k = (0.01, 0.06, 0.17): the conductivity mass is 0.48, and α uses ⟨√m⟩² = 0.62. Summed over the polar modes, α is 0.88, and with a mean phonon of 22 meV the length √(ħ/2mω) is 16.9 Å. The polaron is bound by 19.4 meV, and its mass is 0.59. With the band's anisotropy, the coupling is taken to add to the polaron's mass as α = 1.15 would in a round band. By direction and band, the masses run from about 0.20 to 1.9 or more, so one mass stands for them only roughly.", "Holes, at a point near k = (0.28, 0, 0.94): the conductivity mass is 0.32, and α uses ⟨√m⟩² = 0.32. Summed over the polar modes, α is 0.62, and with a mean phonon of 22 meV the length √(ħ/2mω) is 23.0 Å. The polaron is bound by 13.9 meV, and its mass is 0.35.", "With so narrow a calculated gap, ε∞ and a light band's mass can be far off, and the polarons' values with them."]}, "run_times": {"this_property": ["r²SCAN+rVV10 finite-difference Γ-point phonons with their ground state, 2 runs (5 atoms): 26 s (200 k-points) and 56 s (722 k-points) on 16 vCPUs (AMD EPYC).", "r²SCAN DFPT permittivity and Born charges with their ground state (5 atoms, 200 k-points, 1,350-point k-mesh for the density and further k-points of its own for the field's response): 66 s on 16 vCPUs (AMD EPYC).", "r²SCAN+rVV10 single point with band energies (5 atoms, 200 k-points, bands at 393 k-points): 11 s on 16 vCPUs (AMD EPYC).", "r²SCAN+rVV10 single point with band energies, 4 runs (5 atoms, 200 k-points): from 7 s (bands at 1 k-point) to 25 s (bands at 197 k-points) on 4 vCPUs (AMD EPYC), summing to 49 s.", "Together these used 46 vCPU-minutes."]}}